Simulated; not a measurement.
{"fragment": "(CH3)3CNH2", "formula": "C4H11N", "face": "β-Mo₂N(001)", "about": "Part of a network of reactions for the thermal atomic layer deposition of Mo2N on itself. The slab was cut from the crystal at rev-vdW-DF2's lattice (a = 4.244, c = 7.987 Å), and is 10.3 Å thick, with its lowest 67% of atoms held and Mo and N outermost. In rev-vdW-DF2 it had the lowest surface energy of 12 endings with the film's own formula, of 8 low-index faces that aren't polar, each in its smallest cell. In rev-vdW-DF2's tests of this slab with Cl, CO and an adatom, a finer k-mesh than the energies' moved an energy of adsorption by up to 0.03 eV (1.3%), a wider cell (where the site was the same) by 0.01 eV (0.4%), and more held layers by 0.01 eV (0.6%), where the percentages are of those energies' mean size. In rev-vdW-DF2 3.5% of the bulk crystal's phonon modes are imaginary, down to 125i cm⁻¹, so it may distort, though this slab didn't. By that functional's static energies this ending would take up more N wherever the film is stable, so a lone fragment here binds to a face that would probably be partly covered. Vibrations are taken on a rigid slab, so by the reduced mass the stretch of a bond to one of its N, other than H's, can be a quarter or more too low. The film is taken to be this form of the crystal, though it may grow in another, or be amorphous.", "method": "Plane-wave PAW DFT. rev-vdW-DF2 made the structures and vibrations, from starts that learned potentials proposed, and r²SCAN+rVV10, optB88-vdW and RPBE are single points on those structures. optB88-vdW is close kin to rev-vdW-DF2, so their agreement shows little, and RPBE has no dispersion, so it binds large fragments too weakly. A star marks what is adsorbed. Each fragment is alone in its cell on a clean face, where a film that grows is crowded and rough. Energies are electronic, with no zero-point energy unless they say so. The slab is Mo72N36, with its lowest 72 atoms held, in a cell of 1.08 nm² by 30 Å, with a dipole correction. Its k-mesh is 2×2 shifted for structures and 3×3 shifted for energies, which are extrapolated from a Gaussian smearing of 0.2 eV. Each energy had a search for lower electronic states. rev-vdW-DF2's also tested for a magnet, and the other methods have spin only where it found one. Free molecules and solids were relaxed in rev-vdW-DF2 too, in cells and meshes of their own, and each method has one cutoff for them and the slab. Atoms count as bonded within 1.22 times the sum of their covalent radii plus 0.1 Å, and hollows of different stacking aren't told apart. Wavenumbers are with the slab held still, so by the reduced mass the stretch of a bond to one of its atoms is too low, by up to about half where that atom is much the lighter.", "search": "The learned potential PET-MAD relaxed 112 starts, which were made by docking it at random sites. It then tried 96 changes to the lowest. Another learned potential relaxed 144 more starts. DFT relaxed 5 of the proposed structures.", "known_errors": ["Against 9 binding energies of H, O and small molecules on Ru, Rh and Ir, derived from measurements, the mean absolute error was 0.33 eV (29% of the mean size) in rev-vdW-DF2, 0.49 (43%) in r²SCAN+rVV10, 0.33 (29%) in optB88-vdW and 0.29 (25%) in RPBE. In rev-vdW-DF2, all of them were too strong. RPBE's error is mostly that of NH₃ and two alkanes, which it binds too weakly or not at all. In rev-vdW-DF2, 7 differences between them of over 0.2 eV (0.61 on average) were 25% off, and 100% had the right sign. So rev-vdW-DF2 missed our pass mark (0.2 eV and 25%, with differences under 50% off and 85% right in sign). Trends between faces are barely tested. No measured case had a halogen, a precursor or a large ligand, or was on Mo or a compound.", "A random 75 early fragments were searched again, about three times as hard and from another seed. In rev-vdW-DF2 that found a state over 0.1 eV lower (3% of a mean formation energy) in 6 of them, by at most 0.8 eV. The larger ones among them had had about 50 to 65 starts on PET-MAD, where later ones have 112."], "adsorption_energy_eV": {"reaction": "(CH3)3CNH2(g) → (CH3)3CNH2*", "rev-vdW-DF2": -1.59, "r²SCAN+rVV10": -1.75, "optB88-vdW": -1.67, "RPBE": -0.46, "range": "1.29 eV, 94% of their mean size (0.16 eV without RPBE)", "signs": "agree"}, "formation_energy_eV": {"reaction": "4 CH4(g) + NH3(g) → (CH3)3CNH2* + 4 H2(g)", "rev-vdW-DF2": 1.01, "r²SCAN+rVV10": 1.18, "optB88-vdW": 0.93, "RPBE": 2.86, "range": "1.93 eV, 129% of their mean size (0.25 eV without RPBE)", "signs": "agree"}, "desorption": {"about": "Whole, by detailed balance with an ideal gas, assuming that every collision sticks with no barrier, on 15 sites a nm². It may react sooner. The adsorbate's atoms vibrate harmonically on a rigid slab, with imaginary modes and those under 50 cm⁻¹ raised to that, which understates the entropy of what is loosely bound.", "°C": [200, 300, 400], "rev-vdW-DF2_zero_point_change_on_adsorbing_eV": 0.04, "free_energy_of_adsorption_at_10_Pa_eV": {"rev-vdW-DF2": [-0.27, -0.01, 0.26], "r²SCAN+rVV10": [-0.42, -0.16, 0.1], "optB88-vdW": [-0.35, -0.09, 0.17]}, "log10_rate_constant_per_s": {"rev-vdW-DF2": [1.1, 3.9, 5.8], "r²SCAN+rVV10": [-0.5, 2.5, 4.7], "optB88-vdW": [0.2, 3.2, 5.2], "range": [1.6, 1.4, 1.1]}, "unbound_at_this_structure_or_too_weakly_bound_for_a_rate_in": ["RPBE"]}, "in_rev-vdW-DF2": {"bonded": "N to 1 Mo", "bonds_to_the_slab_Å": {"N14–Mo(s)": [2.28]}, "own_bonds_Å": {"C1–C5": 1.53, "C5–C6": 1.53, "C5–C10": 1.53, "C5–N14": 1.51}, "bader_charge_e": 0.01, "bader_charges_e": {"C1": 0.01, "C5": 0.32, "C6": 0.02, "C10": 0.01, "N14": -1.0}, "work_function_eV": {"clean": 4.15, "with_it": 3.18}, "d_band_centre_of_the_bonded_atoms_when_clean_eV": -0.35, "largest_move_of_a_slab_atom_Å": 0.06, "wavenumbers_cm-1": "46 51 65 121 129 197 239 282 289 323 363 397 426 518 605 731 858 904 914 932 976 1000 1082 1102 1174 1244 1293 1328 1332 1369 1409 1418 1419 1433 1450 1454 1554 2819 2830 2935 2969 2972 3000 3012 3016 3020 3283 3345", "poses_and_their_eV_above_it_on_the_structures_mesh": [["N to 1 Mo", 0.0], ["N to 1 Mo", 0.07], ["N to 1 Mo", 0.08]], "structure_Å": "C1 0.00 0.00 2.92; H2 -0.41 0.34 1.95; H3 1.08 0.20 2.94; H4 -0.48 0.60 3.71; C5 -0.31 -1.48 3.11; C6 0.18 -1.95 4.49; H7 -0.01 -3.03 4.63; H8 -0.34 -1.41 5.29; H9 1.27 -1.77 4.60; C10 -1.80 -1.76 2.96; H11 -2.02 -2.84 3.03; H12 -2.37 -1.24 3.74; H13 -2.15 -1.38 1.98; N14 0.44 -2.27 2.06; H15 1.45 -2.14 2.22; H16 0.27 -3.27 2.22; Mo(s) 0.30 -2.12 -0.21"}, "run_times": ["a search for a fragment's poses with the learned potential PET-MAD (124 atoms): 905 s on 16 vCPUs (AMD EPYC).", "relaxations with a learned potential, and not DFT (124 atoms): 31 s on one shared H100.", "rev-vdW-DF2 relaxation of a slab, 6 runs (108 to 124 atoms): 56 to 720 s each on 16 vCPUs (AMD EPYC, Intel Xeon).", "rev-vdW-DF2 single point on a slab, with a search for lower electronic states, 3 runs (108 to 124 atoms): 44 to 733 s each on 16 vCPUs (AMD EPYC, Intel Xeon).", "r²SCAN+rVV10 single point on a slab, with a search for lower electronic states, 2 runs (108 to 124 atoms): 206 to 313 s each on 16 vCPUs (AMD EPYC).", "optB88-vdW single point on a slab, with a search for lower electronic states, 2 runs (108 to 124 atoms): 107 to 596 s each on 16 vCPUs (Intel Xeon).", "RPBE single point on a slab, with a search for lower electronic states, 2 runs (108 to 124 atoms): 61 to 338 s each on 16 vCPUs (AMD EPYC, Intel Xeon).", "rev-vdW-DF2 force constants of an adsorbate by finite differences in the DFT code, 3 runs (124 atoms): 1,021 to 3,458 s each on 16 vCPUs (Intel Xeon)."]}